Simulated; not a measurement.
{"formula": "Ti6Co7", "space_group": "R-3m", "property": "orbital make-up of the electronic states", "method": {"name": "r²SCAN, with Löwdin's projections of the states", "program": "our DFT code", "known_error": "In our tests on 61 crystals, our DFT code and VASP agreed within 0.05 eV on a centre and 1 point on a share nine times in ten, but another choice of orbitals often changes a share by 10 to 60% of itself, and typically moves a centre by 0.1 eV, or by 0.3 for an early metal's d and 0.7 for a metal's p."}, "notes": ["Our DFT code projects the states on free atoms' orbitals, made orthogonal by Löwdin's method, and our own script averages over energy, so counts and shares are approximate.", "A shell's centre is the mean energy of the middle 80% of its filled states, over all its element's atoms, and its marks are the means around their 10% and 90% points. Its count includes its share of the bonds, so a formally empty shell has one too.", "Energies are from the Fermi level, and states are counted down to −12 eV, or −17 for Ti 3d. A shell may have gaps between its marks, so its centre is a mean and needn't be a level. Weight in a distant band can pull a mark far out, and the centre too.", "Densities of states are of both spins, and are converged to about 5%, except beside narrow peaks and in dips. Those at the Fermi level are averaged over about 0.1 eV, so beside a steep edge they take in its tail.", "The rest of the states lies in shells that aren't named, such as most elements' outer s, or in no orbital, as between the atoms. Most metals' empty p shells aren't projected on, so their neighbours' counts and shares take in part of that weight.", "The remaining notes are on the crystal's structure and ground state.", "r²SCAN puts the magnetic metals Cr, Fe and Co too low in energy beside many of their compounds, so one that has been made can seem unstable, most of all where that element is among its competing phases.", "r²SCAN can give a metal moments that are too large, or that the real one lacks, and can choose the wrong order."], "structure": {"cell": {"a": 4.757, "c": 26.06}, "sites": [["Ti", "6c", 0, 0, 0.1665], ["Ti", "6c", 0, 0, 0.3464], ["Ti", "6c", 0, 0, 0.4504], ["Co", "3a", 0, 0, 0], ["Co", "18h", 0.1679, 0.8321, 0.9247]], "relaxed_in": "r²SCAN", "starting_structure": "a calculated one from the Open Quantum Materials Database"}, "values": {"filled_shells": {"Ti 3d": {"electrons_per_atom": 3.0, "centre_eV": -1.81, "lower_mark_eV": -4.1, "upper_mark_eV": -0.4}, "Co 3d": {"electrons_per_atom": 7.8, "centre_eV": -2.68, "lower_mark_eV": -4.3, "upper_mark_eV": -1.0}}, "states_at_the_fermi_level_per_eV_per_atom": 0.85, "mean_states_per_eV_per_atom_in_ranges_from_the_fermi_level": {"−1.5 to 0 eV": 1.01, "−0.3 to 0 eV": 0.87, "0 to 0.3 eV": 1.24, "0 to 1.5 eV": 1.29}, "shares_at_the_fermi_level_percent": {"Ti 3d": 49, "Co 3d": 40, "the rest": 11}, "states_at_the_fermi_level_per_eV_per_atom_of_its_element": {"Ti 3d": 0.89, "Co 3d": 0.63}}, "ground_state": {"method": "r²SCAN", "program": "our DFT code", "energy_above_hull_meV_per_atom": 152, "magnetic_order": "ferrimagnetic"}, "notes_on_the_results": {"notes": ["Within 1.5 eV of the Fermi level the density of states, per eV and atom and averaged over about 0.1 eV, is highest (1.65) at +0.55 eV. Within 1.5 eV of the Fermi level it is lowest (0.75) at −0.35 eV."]}, "run_times": {"this_property": ["Our DFT code, r²SCAN single point with density of states (13 atoms, 9×9×9 k-mesh, 16×16×16 k-mesh for the density of states, spin-polarised): 1.7 min on 16 vCPUs (AMD EPYC)."]}}